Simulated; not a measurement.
{"material": "Ruddlesden–Popper Ba₂TiO₄, as a (001) film at −2% biaxial strain", "wanted": "its permittivity, soft modes and gap, as a capacitor's dielectric", "series": ["Ruddlesden–Popper A₂TiO₄, as a (001) film at −2% biaxial strain: A changes", "Ruddlesden–Popper Ba₂TiO₄, as a (001) film under biaxial strain: the strain changes", "Ruddlesden–Popper Ba₂MO₄, as a (001) film at −2% biaxial strain: M changes", "Ruddlesden–Popper Baₙ₊₁TiₙO₃ₙ₊₁, as a (001) film at −2% biaxial strain: n changes"], "method": "Plane-wave PAW DFT in VASP 6.6.1 (a patched build, r10), at 0 K and without spin, in a neutral periodic cell, Ba₈Ti₄O₁₆. It has a cutoff of 600 eV, mostly the GW potentials, a correction for Pulay stress, and 8 k-points, moved a quarter of a step off Γ. The learned potential PET-MAD searched for distortions from 33 shaken starts, and PBEsol relaxed its lowest minimum. Each functional relaxed the atoms and the lattice itself, and went on downhill wherever a vibration at Γ was unstable, alone or with a strain, whose stiffness was taken from the learned potential. So only distortions with this cell's period were tried. The film is a bulk cell with no surfaces, which can stretch and shear out of its plane. Its strain is counted from the stress-free cell's lattice in the same functional, made tetragonal at its own volume, and is positive in tension. Force constants are by central differences: along all 81 directions in PBEsol, and along the soft and polar ones (13 in r²SCAN+rVV10 and 15 in the LDA) in the others, with PBEsol's between the rest. Optical permittivities and Born charges are by perturbation theory, which VASP doesn't have for meta-GGAs. So each permittivity that is labelled r²SCAN+rVV10 has that functional's structure and forces, but PBEsol's optical part and Born charges on that structure. For fields of 1 MV/cm, the atoms are relaxed at fixed strain under the field's forces on their zero-field Born charges, with the symmetry that the field leaves. Gaps are on a finer mesh through Γ. A hybrid's is for the r²SCAN+rVV10 structure, as PBEsol's gap there plus the hybrid's change from it on a coarse mesh. The dielectric-dependent hybrid is PBE0 with its share of exact exchange set to 1 over PBEsol's mean optical permittivity there.", "definitions": "Permittivities are relative and at fixed strain, for one domain with classical ions at 0 K, and have no part from moving walls, hopping defects or carriers. a, b and c are the conventional axes of the ideal Ruddlesden–Popper structure, as this cell deforms them. Where it shears them, values along a, b and c are along the three perpendicular directions that lie nearest to them. A mean is a third of the trace. A numerical range is for every force constant being 0.1 eV/Å² stiffer or softer, and a permittivity is given as over a value where a direction that carries a dipole is too flat to resolve. The permittivity between two fields is the change in electric displacement over the change in field, each applied to the relaxed cell. An axis's soft mode is the lowest transverse vibration that gives at least a tenth of the ions' permittivity along it, or else the one that gives most. Where several give about a tenth, a slight change in the forces can change which that is. Even with no strain, a film's plane can split equal vibrations, and so their share. A negative frequency is an imaginary one. A polar distortion is one that allows a polarisation which the ions on their ideal sites wouldn't, and may be only a dopant's off-centring. Shifts are from the nearest ideal sites, less the anions' mean shift. Their polarisation has no part from the electrons, and includes that of the atoms that move around a dopant or vacancy, which isn't ferroelectricity. Space groups hold within 0.012 Å, and coordinations are Hoppe's effective ones. A cell's framework is the bonds of the cations on Ti's sites, up to 1.3 times each one's mean length. The cell counts as its phase while it keeps most of the ideal framework's bonds, gains few others, and keeps roughly its shape, so it may be tilted, distorted, or rebuilt around a dopant.", "known_errors": ["Against measurements, where the first method is judged by marks that were set beforehand. In these checks alone, a cell with any polar distortion counts as having a 1/ε of 0, since none of the measured crystals is ferroelectric.", "1/ε of titanates and KTaO₃ at room temperature, in r²SCAN+rVV10, PBEsol and the LDA: 5 values are off by a mean 46%, 61% and 32%, or with signs −43%, −61% and −12% (mark 20%). That misses. Scored again afterwards, with each polar cell's own permittivity: 5 values are off by a mean 36%, 42% and 32%, or with signs −33%, −41% and −12%.", "1/ε of rutile, titanates and BaZrO₃ under 50 K, in r²SCAN+rVV10, PBEsol and the LDA: 6 values are off by a mean 32%, 49% and 31%, or with signs −27%, −49% and −2.7% (mark 20%). That misses.", "1/ε between undoped oxides or their axes, in r²SCAN+rVV10, PBEsol and the LDA: 20 changes are off by 23%, 24% and 26% of their mean size (mark 50%); the sign is right in 20, 20 and 20 of 20 (mark 80%). That passes. Scored again afterwards, with each polar cell's own permittivity: 20 changes are off by 24%, 26% and 26% of their mean size; the sign is right in 20, 19 and 20 of 20.", "Whether a crystal, alloy or strained film is ferroelectric when cold, in r²SCAN+rVV10, PBEsol and the LDA: it's right in 17, 15 and 17 of 19 (mark 80%). That passes.", "Anatase's soft mode under strain, with no measurement on strained rutile, in r²SCAN+rVV10, PBEsol and the LDA: 3 changes are off by 113%, 121% and 62% of their mean size (mark 50%); the sign is right in 3, 3 and 3 of 3 (mark 100%). That misses.", "SrTiO₃'s permittivity between ±1 MV/cm at room temperature, from a fit that is probably extrapolated, and which of two directions in rutile a field lowers more, in r²SCAN+rVV10, PBEsol and the LDA: 1 value is off by 39%, 54% and 17%, or with signs 39%, 54% and 17% (mark 30%); the sign is right in 1, 1 and 1 of 1 (mark 100%). That misses.", "Undoped oxides' soft modes at room temperature, in r²SCAN+rVV10, PBEsol and the LDA: 11 values are off by a mean 17%, 27% and 15%, or with signs −14%, −27% and −9% (mark 15%). That misses.", "Lattice constants from rutile to RuO₂, IrO₂ and SnO₂, in r²SCAN+rVV10, PBEsol and the LDA: 6 changes are off by 10%, 17% and 16% of their mean size (mark 20%); the sign is right in 6, 6 and 6 of 6 (mark 100%). That passes.", "Undoped oxides' lattice constants at room temperature, in r²SCAN+rVV10, PBEsol and the LDA: 12 values are off by a mean 0.2%, 0.3% and 1.2%, or with signs −0.2%, −0.3% and −1.2% (mark 0.5%). That passes.", "Undoped oxides' optical permittivity, which for the first method is PBEsol's on its structure, in r²SCAN+rVV10, PBEsol and the LDA: 7 values are off by a mean 15%, 16% and 15%, or with signs 15%, 16% and 15% (mark 10%). That misses.", "Undoped oxides' gaps, mostly optical ones, in HSE06, the dielectric-dependent hybrid, r²SCAN+rVV10, PBEsol and the LDA: 18 values are off by a mean 8%, 6%, 29%, 42% and 40%, or with signs −2.6%, 3.0%, −29%, −42% and −40% (mark 10%); 11 changes are off by 38%, 20%, 38%, 48% and 43% of their mean size (mark 50%); the sign is right in 10, 11, 10, 9 and 10 of 11 (mark 80%). That passes.", "A ferroelectric cell's permittivity is that of one frozen domain. So a dopant or strain that makes it more polar can lower it here, and yet raise it at room temperature, by bringing the Curie point nearer. No such permittivity has a check against measurements.", "A finer k-mesh moved a soft mode's force constant by up to 0.1 eV/Å² in rutile, anatase and SrTiO₃, which is about 3% of a permittivity of 100, and 30% of one of 1,000. Equivalent axes can differ by as much. Four cases were repeated whole on finer meshes, which moved their gaps by under 1%.", "In the first 63 repeats in Quantum ESPRESSO, with other potentials, PBEsol's 1/ε differed by a median 3%. Soft crystals differed more: KTaO₃'s permittivity was about 330 here and 2,500 there, and BaO's 109 and 75.", "The learned potential slightly favours polar forms. Of the first 135 cells that were searched again from another seed, two ended lower, by 1 and 4 meV per formula unit. "], "static_permittivity_normal_to_the_film": {"r²SCAN+rVV10": 21.8, "PBEsol": 23.2, "LDA": 21.9}, "static_permittivity_along_a_b_c": {"r²SCAN+rVV10": [92.9, 92.9, 21.8], "PBEsol": [87.0, 87.0, 23.2], "LDA": [59.0, 59.0, 21.9]}, "mean_static_permittivity": {"r²SCAN+rVV10": 69.2, "PBEsol": 65.8, "LDA": 46.6}, "optical_permittivity_along_a_b_c": {"PBEsol on the r²SCAN+rVV10 structure": [5.42, 5.42, 4.98], "PBEsol": [5.42, 5.42, 4.99], "LDA": [5.45, 5.45, 5.02]}, "normal to the film": {"static_permittivity's_numerical_range": {"r²SCAN+rVV10": [21.6, 22.1], "PBEsol": [22.9, 23.6], "LDA": [21.6, 22.1]}, "permittivity_between_fields_of_±1_MV_per_cm": {"r²SCAN+rVV10": 21.8, "PBEsol": 23.2, "LDA": 21.9}, "polarisation_gained_in_each_field_uC_per_cm2": {"r²SCAN+rVV10": [1.84, 1.84], "PBEsol": [1.97, 1.97], "LDA": [1.85, 1.85]}, "energy_stored_in_each_field_J_per_cm3": {"r²SCAN+rVV10": [0.92, 0.92], "PBEsol": [0.98, 0.98], "LDA": [0.91, 0.91]}}, "soft_mode_along_a_b_c_per_cm": {"r²SCAN+rVV10": [140, 140, 187], "PBEsol": [146, 146, 180], "LDA": [176, 176, 190]}, "its_share_of_the_ions'_permittivity": {"r²SCAN+rVV10": [0.95, 0.95, 0.52], "PBEsol": [0.99, 0.99, 0.53], "LDA": [0.62, 0.62, 0.53]}, "the_cell's_lowest_and_highest_optical_vibration_per_cm": {"PBEsol": [49, 775]}, "gap_eV": {"r²SCAN+rVV10": 2.3, "PBEsol": 1.86, "LDA": 1.83, "HSE06": 3.42, "dielectric-dependent hybrid": 3.61}, "dielectric-dependent_hybrid's_share_of_exact_exchange": 0.19, "space_group": {"r²SCAN+rVV10": "I4/mmm", "PBEsol": "I4/mmm", "LDA": "I4/mmm"}, "a_b_c_A": {"r²SCAN+rVV10": [3.92, 3.92, 13.481], "PBEsol": [3.906, 3.906, 13.412], "LDA": [3.865, 3.865, 13.3]}, "angles_deg": {"r²SCAN+rVV10": [90.0, 90.0, 90.0], "PBEsol": [90.0, 90.0, 90.0], "LDA": [90.0, 90.0, 90.0]}, "volume_per_formula_unit_A3": {"r²SCAN+rVV10": 103.59, "PBEsol": 102.32, "LDA": 99.32}, "mean_polar_shift_of_Ti_along_a_b_c_A": {"r²SCAN+rVV10": [0.0, 0.0, 0.0], "PBEsol": [0.0, 0.0, 0.0], "LDA": [0.0, 0.0, 0.0]}, "mean_angle_at_the_anions_that_join_octahedra_deg": {"r²SCAN+rVV10": 180.0, "PBEsol": 180.0, "LDA": 180.0}, "as_a_film": {"normal_along_a_b_c": [0.0, 0.0, 1.0], "mean_stress_in_the_plane_GPa": {"r²SCAN+rVV10": -5.0, "PBEsol": -5.0, "LDA": -6.0}, "energy_over_the_stress-free_cell_meV_per_formula_unit": {"r²SCAN+rVV10": 58.4, "PBEsol": 58.5, "LDA": 72.6}}, "what_explains_them_in_r²SCAN+rVV10": {"by_element": {"Ba": {"mean_bond_A": 2.775, "shortest_bond_A": 2.772, "coordination": 9.0, "largest_shift_A": 0.05, "mean_PBEsol_born_charge_along_a_b_c_e": [2.74, 2.74, 2.82]}, "Ti": {"mean_bond_A": 1.971, "shortest_bond_A": 1.96, "coordination": 6.0, "largest_shift_A": 0.0, "mean_PBEsol_born_charge_along_a_b_c_e": [6.97, 6.97, 4.77]}, "O": {"largest_shift_A": 0.09, "mean_PBEsol_born_charge_along_a_b_c_e": [-3.12, -3.12, -2.6]}}, "framework's_bonds": {"ideal": 24, "lost": 0, "new": 0}, "valence_edge": {"over_the_mean_potential_at_the_oxygen_cores_eV": 121.9, "elements'_shares": {"O": 0.94, "Ba": 0.06}}, "conduction_edge": {"over_the_mean_potential_at_the_oxygen_cores_eV": 124.2, "elements'_shares": {"Ti": 0.97}}}, "changes": {"from": "Ruddlesden–Popper Ba₂TiO₄, as a (001) film at 0% biaxial strain", "1000 over the static permittivity normal to the film": {"r²SCAN+rVV10": -4.9, "PBEsol": -4.7, "LDA": -4.7, "methods_agree_on_the_sign": "yes"}, "1000 over the mean static permittivity": {"r²SCAN+rVV10": 1.5, "PBEsol": 6.0, "LDA": 17.0, "methods_agree_on_the_sign": "yes"}, "the permittivity between fields of ±1 MV/cm normal to the film": {"r²SCAN+rVV10": 2.0, "PBEsol": 2.2, "LDA": 2.1, "methods_agree_on_the_sign": "yes"}, "the gap, in eV": {"r²SCAN+rVV10": -0.08, "PBEsol": -0.04, "LDA": 0.11, "HSE06": -0.1, "dielectric-dependent hybrid": -0.14, "methods_agree_on_the_sign": "no"}}, "r²SCAN+rVV10_structure": {"cell_A": [[3.92, 3.92, 0.0], [3.92, -3.92, 0.0], [0.0, 0.0, -13.481]], "fractional_positions": {"Ba": "0.0000 0.5000 0.1459; 0.0000 0.5000 0.8541; 0.5000 0.0000 0.1459; 0.5000 0.0000 0.8541; 0.0000 0.0000 0.6459; 0.0000 0.0000 0.3541; 0.5000 0.5000 0.6459; 0.5000 0.5000 0.3541", "Ti": "0.0000 0.5000 0.5000; 0.5000 0.0000 0.5000; 0.0000 0.0000 0.0000; 0.5000 0.5000 0.0000", "O": "0.0000 0.5000 0.6479; 0.0000 0.5000 0.3521; 0.2500 0.2500 0.5000; 0.0000 0.0000 0.1479; 0.0000 0.0000 0.8521; 0.5000 0.0000 0.6479; 0.5000 0.0000 0.3521; 0.2500 0.2500 0.0000; 0.2500 0.7500 0.5000; 0.2500 0.7500 0.0000; 0.7500 0.2500 0.5000; 0.7500 0.7500 0.5000; 0.5000 0.5000 0.1479; 0.5000 0.5000 0.8521; 0.7500 0.7500 0.0000; 0.7500 0.2500 0.0000"}}, "run_times": ["a search with the learned potential PET-MAD, 2 runs (28 atoms): 58 to 121 s each on 16 vCPUs (AMD EPYC).", "PBEsol relaxation in VASP, 15 runs (28 atoms): 135 to 912 s each on 16 vCPUs (AMD EPYC, Intel Xeon).", "PBEsol forces on displaced atoms in VASP, 3 runs (28 atoms): 612 to 1,041 s each on 16 vCPUs (AMD EPYC, Intel Xeon).", "r²SCAN+rVV10 relaxation in VASP, 4 runs (28 atoms): 1,245 to 1,953 s each on 16 vCPUs (AMD EPYC, Intel Xeon).", "PBEsol permittivity and Born charges by perturbation theory in VASP, 4 runs (28 atoms): 1,042 to 1,294 s each on 16 vCPUs (AMD EPYC, Intel Xeon).", "r²SCAN+rVV10 forces on displaced atoms in VASP, 4 runs (28 atoms): 831 to 1,479 s each on 16 vCPUs (AMD EPYC, Intel Xeon).", "r²SCAN+rVV10 relaxation under constant forces in VASP, 4 runs (28 atoms): 792 to 1,372 s each on 16 vCPUs (AMD EPYC, Intel Xeon).", "PBEsol relaxation under constant forces in VASP, 2 runs (28 atoms): 230 to 764 s each on 16 vCPUs (AMD EPYC).", "LDA relaxation in VASP, 2 runs (28 atoms): 282 to 670 s each on 16 vCPUs (AMD EPYC).", "LDA forces on displaced atoms in VASP, 4 runs (28 atoms): 112 to 524 s each on 16 vCPUs (AMD EPYC, Intel Xeon).", "LDA permittivity and Born charges by perturbation theory in VASP, 2 runs (28 atoms): 903 to 1,502 s each on 16 vCPUs (AMD EPYC).", "LDA relaxation under constant forces in VASP, 2 runs (28 atoms): 269 to 503 s each on 16 vCPUs (AMD EPYC).", "r²SCAN+rVV10 levels on a fine mesh in VASP (28 atoms): 383 s on 16 vCPUs (Intel Xeon).", "PBEsol levels on a fine mesh in VASP, 3 runs (28 atoms): 241 to 335 s each on 16 vCPUs (AMD EPYC).", "LDA levels on a fine mesh in VASP (28 atoms): 280 s on 16 vCPUs (Intel Xeon).", "HSE06 single point in VASP, 2 runs (28 atoms): 834 to 857 s each on 32 vCPUs (AMD EPYC).", "dielectric-dependent hybrid single point in VASP (28 atoms): 995 s on 32 vCPUs (Intel Xeon)."]}